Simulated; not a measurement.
{"formula": "Nb2VAlB8", "space_group": "P6/mmm", "property": "orbital make-up of the electronic states", "method": {"name": "r²SCAN, with Löwdin's projections of the states", "program": "our DFT code", "known_error": "In our tests on 61 crystals, our DFT code and VASP agreed within 0.05 eV on a centre and 1 point on a share nine times in ten, but another choice of orbitals often changes a share by 10 to 60% of itself, and typically moves a centre by 0.1 eV, or by 0.3 for an early metal's d and 0.7 for a metal's p."}, "notes": ["Our DFT code projects the states on free atoms' orbitals, made orthogonal by Löwdin's method, and our own script averages over energy, so counts and shares are approximate.", "A shell's centre is the mean energy of the middle 80% of its filled states, over all its element's atoms, and its marks are the means around their 10% and 90% points. Its count includes its share of the bonds, so a formally empty shell has one too.", "Energies are from the Fermi level, and states are counted down to −17 eV. A shell may have gaps between its marks, so its centre is a mean and needn't be a level. Weight in a distant band can pull a mark far out, and the centre too.", "Densities of states are of both spins, and are converged to about 5%, except beside narrow peaks and in dips. Those at the Fermi level are averaged over about 0.1 eV, so beside a steep edge they take in its tail.", "The rest of the states lies in shells that aren't named, such as most elements' outer s, or in no orbital, as between the atoms. Most metals' empty p shells aren't projected on, so their neighbours' counts and shares take in part of that weight."], "values": {"filled_shells": {"Nb 4d": {"electrons_per_atom": 4.1, "centre_eV": -4.21, "lower_mark_eV": -9.5, "upper_mark_eV": -0.8}, "V 3d": {"electrons_per_atom": 3.9, "centre_eV": -3.4, "lower_mark_eV": -8.0, "upper_mark_eV": -0.4}, "Al 3p": {"electrons_per_atom": 1.4, "centre_eV": -8.76, "lower_mark_eV": -13.9, "upper_mark_eV": -3.4}, "B 2p": {"electrons_per_atom": 2.6, "centre_eV": -6.02, "lower_mark_eV": -10.9, "upper_mark_eV": -2.7}}, "states_at_the_fermi_level_per_eV_per_atom": 0.29, "mean_states_per_eV_per_atom_in_ranges_from_the_fermi_level": {"−1.5 to 0 eV": 0.19, "−0.3 to 0 eV": 0.26, "0 to 0.3 eV": 0.29, "0 to 1.5 eV": 0.41}, "shares_at_the_fermi_level_percent": {"Nb 4d": 38, "V 3d": 37, "B 2p": 19, "Al 3p": 1, "the rest": 4}, "states_at_the_fermi_level_per_eV_per_atom_of_its_element": {"Nb 4d": 0.65, "V 3d": 1.28, "Al 3p": 0.028, "B 2p": 0.083}}, "structure": {"cell": {"a": 3.025, "c": 13.169}, "sites": [["Nb", "2e", 0, 0, 0.2397], ["V", "1a", 0, 0, 0], ["Al", "1b", 0, 0, 0.5], ["B", "4h", "1/3", "2/3", 0.1139], ["B", "4h", "1/3", "2/3", 0.3773]], "relaxed_in": "r²SCAN", "starting_structure": "a calculated one, made by putting other elements into a structure from the Materials Project or the Crystallography Open Database and relaxing it with the learned potential PET-OMat"}, "ground_state": {"method": "r²SCAN", "program": "our DFT code", "energy_above_hull_meV_per_atom": 33, "magnetic_order": "none"}, "notes_on_the_results": {"notes": ["Within 1.5 eV of the Fermi level the density of states, per eV and atom and averaged over about 0.1 eV, is highest (0.63) at +1.10 eV. It stays above half of that from +0.33 to +1.38 eV. Within 1.5 eV of the Fermi level it is lowest (0.14) at −1.05 eV."]}, "run_times": {"this_property": ["Our DFT code, r²SCAN single point with density of states (12 atoms, 507 k-points, 3,125-point k-mesh for the density of states): 10 s on 16 vCPUs (AMD EPYC)."]}}